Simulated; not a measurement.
{"series": "on several surfaces: first Si₂Cl₆ binds at X–H and loses Cl as HCl; and in this step the grafted group loses Cl as HCl to another X–H", "what_changes": "the surface", "about": "These values are gathered from the members' own records, and the series may have further members that aren't given here. A pair of members is compared in the methods that have both. The methods disagree on it if two put it in opposite orders, each by more than any stated margin, and it's otherwise too close to tell if one is within that margin. Signs are counted likewise. A percentage is null where the mean size is within the margin. Agreement between methods doesn't show that they're right.", "quantities": [{"quantity": "the barrier from the lowest earlier minimum on the surface to the saddle, in eV", "methods_and_checks": [{"for": ["Si(100)-(2×1), with one OH and one H on each dimer, and every OH on the same side of the row", "amorphous SiO₂ with 4.1 OH per nm²", "β-Si₃N₄(0001) with 6.0 NH₂ and 6.0 NH per nm²"], "about": "Plane-wave PAW DFT on slabs in the DFT code, with no zero-point terms. A learned potential proposed the structures, r²SCAN+rVV10 converged them, and any other method is a single point on those. This sort of step missed our check against measurements. Against 4 measured apparent activation energies, of silanes with silica's OH and of water with Al–CH₃, with zero-point terms added, r²SCAN+rVV10 was off by 0.27 eV on average (31% of their mean size), and too low in 2. On the same structures the error was 0.26 eV (30%) in HSE06-D3(BJ), 0.28 eV (33%) in rev-vdW-DF2, 0.48 eV (56%) in RPBE. Of 5 differences over 0.3 eV between those cases, r²SCAN+rVV10 had the right sign in 3, and was off by 0.45 eV (55%) on average. One reference was measured in supercritical CO₂, and one is our slope through two measured rates. No barrier of a metal precursor, or on a nitride, was checked. As a rough test of energies, one molecule's ligand exchanges in r²SCAN+rVV10 released this share of a whole cycle's measured heat, which includes the film's condensation: 72% for Al₂O₃. RPBE has no dispersion term, so can put a state that dispersion binds, as it does a large adsorbed molecule, far too high. The methods' agreement is therefore also counted without it. A value “on a cluster” is a hybrid's on the slab, corrected to the named method on a cluster that is cut from it, and so isn't independent of that hybrid's."}, {"for": ["amorphous InGaZnO₄ with 6.9 OH per nm²", "hydroxylated α-Al₂O₃(0001), with 15.3 bridging OH per nm²"], "about": "Plane-wave PAW DFT on slabs in the DFT code, with no zero-point terms. A learned potential proposed the structures, r²SCAN+rVV10 converged them, and any other method is a single point on those. This sort of step missed our check against measurements. Against 4 measured apparent activation energies, of silanes with silica's OH and of water with Al–CH₃, with zero-point terms added, r²SCAN+rVV10 was off by 0.27 eV on average (31% of their mean size), and too low in 2. On the same structures the error was 0.26 eV (30%) in HSE06-D3(BJ), 0.28 eV (33%) in rev-vdW-DF2, 0.48 eV (56%) in RPBE. Of 5 differences over 0.3 eV between those cases, r²SCAN+rVV10 had the right sign in 3, and was off by 0.45 eV (55%) on average. One reference was measured in supercritical CO₂, and one is our slope through two measured rates. No barrier of a metal precursor, or on a nitride, was checked. As a rough test of energies, one molecule's ligand exchanges in r²SCAN+rVV10 released this share of a whole cycle's measured heat, which includes the film's condensation: 72% for Al₂O₃. RPBE has no dispersion term, so can put a state that dispersion binds, as it does a large adsorbed molecule, far too high. The methods' agreement is therefore also counted without it."}], "members": [{"member": "Si(100)-(2×1), with one OH and one H on each dimer, and every OH on the same side of the row", "note": "Its own record lists a doubt. Its step draws two distant sites together, and its energies may be far lower at a closer pair.", "r²SCAN+rVV10": 1.11, "CCSD(T) on a cluster": 1.14, "HSE06-D3(BJ)": 1.16, "rev-vdW-DF2": 1.08, "RPBE": 1.56, "ωB97M-V": 1.06}, {"member": "amorphous InGaZnO₄ with 6.9 OH per nm²", "note": "Its own record lists a doubt. Its step draws two distant sites together, and its energies may be far lower at a closer pair. It lies at whichever site of one amorphous patch its own search chose, so a difference from another member can be that of their sites.", "r²SCAN+rVV10": 0.34, "HSE06-D3(BJ)": 0.36, "rev-vdW-DF2": 0.38, "RPBE": 0.56, "ωB97M-V": 0.34}, {"member": "amorphous SiO₂ with 4.1 OH per nm²", "note": "Its own record lists a doubt. Its step draws two distant sites together, and its energies may be far lower at a closer pair. Its first exchange was kept to paired silanols, and so may be at another site than that exchange's own record has. It lies at whichever site of one amorphous patch its own search chose, so a difference from another member can be that of their sites.", "r²SCAN+rVV10": 1.64, "CCSD(T) on a cluster": 1.78, "HSE06-D3(BJ)": 1.8, "rev-vdW-DF2": 1.6, "RPBE": 1.63, "ωB97M-V": 1.68}, {"member": "hydroxylated α-Al₂O₃(0001), with 15.3 bridging OH per nm²", "note": "Only a part of the step has a saddle."}, {"member": "β-Si₃N₄(0001) with 6.0 NH₂ and 6.0 NH per nm²", "note": "Its own record lists a doubt. Its step draws two distant sites together, and its energies may be far lower at a closer pair. Its largest rise ends at a product far above its lowest. Its saddle is very loose, or another motion's.", "r²SCAN+rVV10": 1.62, "CCSD(T) on a cluster": 1.56, "HSE06-D3(BJ)": 1.6, "rev-vdW-DF2": 1.54, "RPBE": 1.55, "ωB97M-V": 1.52}], "agreement": {"margin": 0.03, "all methods but CCSD(T) on a cluster and RPBE": {"on_each_member's_sign": {"agree": 4, "disagree": 0}, "on_each_pair's_order": {"agree": 5, "disagree": 0, "too_close_to_tell": 1}}, "all methods": {"on_each_member's_sign": {"agree": 4, "disagree": 0}, "on_each_pair's_order": {"agree": 4, "disagree": 0, "too_close_to_tell": 2}}, "HSE06-D3(BJ) against r²SCAN+rVV10": {"on_each_member's_sign": {"agree": 4, "disagree": 0}, "on_each_pair's_order": {"agree": 5, "disagree": 0, "too_close_to_tell": 1}, "mean_difference": 0.0525, "mean_absolute_difference_as_percent_of_the_mean_size": 5.3, "mean_absolute_difference_in_changes_between_members_as_percent_of_their_mean_size": 12.9}, "rev-vdW-DF2 against r²SCAN+rVV10": {"on_each_member's_sign": {"agree": 4, "disagree": 0}, "on_each_pair's_order": {"agree": 5, "disagree": 0, "too_close_to_tell": 1}, "mean_difference": -0.0275, "mean_absolute_difference_as_percent_of_the_mean_size": 4.0, "mean_absolute_difference_in_changes_between_members_as_percent_of_their_mean_size": 8.4}, "ωB97M-V against r²SCAN+rVV10": {"on_each_member's_sign": {"agree": 4, "disagree": 0}, "on_each_pair's_order": {"agree": 5, "disagree": 0, "too_close_to_tell": 1}, "mean_difference": -0.0275, "mean_absolute_difference_as_percent_of_the_mean_size": 4.0, "mean_absolute_difference_in_changes_between_members_as_percent_of_their_mean_size": 10.7}, "RPBE against r²SCAN+rVV10": {"on_each_member's_sign": {"agree": 4, "disagree": 0}, "on_each_pair's_order": {"agree": 4, "disagree": 0, "too_close_to_tell": 2}, "mean_difference": 0.147, "mean_absolute_difference_as_percent_of_the_mean_size": 15.9, "mean_absolute_difference_in_changes_between_members_as_percent_of_their_mean_size": 40.6}, "CCSD(T) on a cluster against r²SCAN+rVV10": {"on_each_member's_sign": {"agree": 3, "disagree": 0}, "on_each_pair's_order": {"agree": 2, "disagree": 0, "too_close_to_tell": 1}, "mean_difference": 0.0367, "mean_absolute_difference_as_percent_of_the_mean_size": 5.3, "mean_absolute_difference_in_changes_between_members_as_percent_of_their_mean_size": 37.7}}}, {"quantity": "the largest rise on the whole way from the reactants to the products, any desorption included, in eV", "methods_and_checks": [{"for": ["Si(100)-(2×1), with one OH and one H on each dimer, and every OH on the same side of the row", "amorphous SiO₂ with 4.1 OH per nm²", "β-Si₃N₄(0001) with 6.0 NH₂ and 6.0 NH per nm²"], "about": "Plane-wave PAW DFT on slabs in the DFT code, with no zero-point terms. A learned potential proposed the structures, r²SCAN+rVV10 converged them, and any other method is a single point on those. This sort of step missed our check against measurements. Against 4 measured apparent activation energies, of silanes with silica's OH and of water with Al–CH₃, with zero-point terms added, r²SCAN+rVV10 was off by 0.27 eV on average (31% of their mean size), and too low in 2. On the same structures the error was 0.26 eV (30%) in HSE06-D3(BJ), 0.28 eV (33%) in rev-vdW-DF2, 0.48 eV (56%) in RPBE. Of 5 differences over 0.3 eV between those cases, r²SCAN+rVV10 had the right sign in 3, and was off by 0.45 eV (55%) on average. One reference was measured in supercritical CO₂, and one is our slope through two measured rates. No barrier of a metal precursor, or on a nitride, was checked. As a rough test of energies, one molecule's ligand exchanges in r²SCAN+rVV10 released this share of a whole cycle's measured heat, which includes the film's condensation: 72% for Al₂O₃. RPBE has no dispersion term, so can put a state that dispersion binds, as it does a large adsorbed molecule, far too high. The methods' agreement is therefore also counted without it. A value “on a cluster” is a hybrid's on the slab, corrected to the named method on a cluster that is cut from it, and so isn't independent of that hybrid's."}, {"for": ["amorphous InGaZnO₄ with 6.9 OH per nm²", "hydroxylated α-Al₂O₃(0001), with 15.3 bridging OH per nm²"], "about": "Plane-wave PAW DFT on slabs in the DFT code, with no zero-point terms. A learned potential proposed the structures, r²SCAN+rVV10 converged them, and any other method is a single point on those. This sort of step missed our check against measurements. Against 4 measured apparent activation energies, of silanes with silica's OH and of water with Al–CH₃, with zero-point terms added, r²SCAN+rVV10 was off by 0.27 eV on average (31% of their mean size), and too low in 2. On the same structures the error was 0.26 eV (30%) in HSE06-D3(BJ), 0.28 eV (33%) in rev-vdW-DF2, 0.48 eV (56%) in RPBE. Of 5 differences over 0.3 eV between those cases, r²SCAN+rVV10 had the right sign in 3, and was off by 0.45 eV (55%) on average. One reference was measured in supercritical CO₂, and one is our slope through two measured rates. No barrier of a metal precursor, or on a nitride, was checked. As a rough test of energies, one molecule's ligand exchanges in r²SCAN+rVV10 released this share of a whole cycle's measured heat, which includes the film's condensation: 72% for Al₂O₃. RPBE has no dispersion term, so can put a state that dispersion binds, as it does a large adsorbed molecule, far too high. The methods' agreement is therefore also counted without it."}], "members": [{"member": "Si(100)-(2×1), with one OH and one H on each dimer, and every OH on the same side of the row", "note": "Its own record lists a doubt. Its step draws two distant sites together, and its energies may be far lower at a closer pair.", "r²SCAN+rVV10": 1.11, "CCSD(T) on a cluster": 1.14, "HSE06-D3(BJ)": 1.16, "rev-vdW-DF2": 1.08, "RPBE": 1.56, "ωB97M-V": 1.06}, {"member": "amorphous InGaZnO₄ with 6.9 OH per nm²", "note": "Its own record lists a doubt. Its step draws two distant sites together, and its energies may be far lower at a closer pair. It lies at whichever site of one amorphous patch its own search chose, so a difference from another member can be that of their sites.", "r²SCAN+rVV10": 0.47, "HSE06-D3(BJ)": 0.5, "rev-vdW-DF2": 0.45, "RPBE": 0.56, "ωB97M-V": 0.4}, {"member": "amorphous SiO₂ with 4.1 OH per nm²", "note": "Its own record lists a doubt. Its step draws two distant sites together, and its energies may be far lower at a closer pair. Its first exchange was kept to paired silanols, and so may be at another site than that exchange's own record has. It lies at whichever site of one amorphous patch its own search chose, so a difference from another member can be that of their sites.", "r²SCAN+rVV10": 1.64, "CCSD(T) on a cluster": 1.78, "HSE06-D3(BJ)": 1.8, "rev-vdW-DF2": 1.6, "RPBE": 1.63, "ωB97M-V": 1.68}, {"member": "hydroxylated α-Al₂O₃(0001), with 15.3 bridging OH per nm²", "note": "Its own record lists a doubt.", "r²SCAN+rVV10": 0.95, "HSE06-D3(BJ)": 0.99, "rev-vdW-DF2": 0.88, "RPBE": 0.37, "ωB97M-V": 0.9}, {"member": "β-Si₃N₄(0001) with 6.0 NH₂ and 6.0 NH per nm²", "note": "Its own record lists a doubt. Its step draws two distant sites together, and its energies may be far lower at a closer pair. Its largest rise ends at a product far above its lowest.", "r²SCAN+rVV10": 1.87, "CCSD(T) on a cluster": 1.75, "HSE06-D3(BJ)": 1.88, "rev-vdW-DF2": 1.76, "RPBE": 1.55, "ωB97M-V": 1.78}], "agreement": {"margin": 0.03, "all methods but CCSD(T) on a cluster and RPBE": {"on_each_member's_sign": {"agree": 5, "disagree": 0}, "on_each_pair's_order": {"agree": 10, "disagree": 0}}, "all methods": {"on_each_member's_sign": {"agree": 5, "disagree": 0}, "on_each_pair's_order": {"agree": 7, "disagree": 2, "too_close_to_tell": 1}}, "HSE06-D3(BJ) against r²SCAN+rVV10": {"on_each_member's_sign": {"agree": 5, "disagree": 0}, "on_each_pair's_order": {"agree": 10, "disagree": 0}, "mean_difference": 0.058, "mean_absolute_difference_as_percent_of_the_mean_size": 4.8, "mean_absolute_difference_in_changes_between_members_as_percent_of_their_mean_size": 9.2}, "rev-vdW-DF2 against r²SCAN+rVV10": {"on_each_member's_sign": {"agree": 5, "disagree": 0}, "on_each_pair's_order": {"agree": 10, "disagree": 0}, "mean_difference": -0.054, "mean_absolute_difference_as_percent_of_the_mean_size": 4.5, "mean_absolute_difference_in_changes_between_members_as_percent_of_their_mean_size": 6.3}, "ωB97M-V against r²SCAN+rVV10": {"on_each_member's_sign": {"agree": 5, "disagree": 0}, "on_each_pair's_order": {"agree": 10, "disagree": 0}, "mean_difference": -0.044, "mean_absolute_difference_as_percent_of_the_mean_size": 5.0, "mean_absolute_difference_in_changes_between_members_as_percent_of_their_mean_size": 8.0}, "RPBE against r²SCAN+rVV10": {"on_each_member's_sign": {"agree": 5, "disagree": 0}, "on_each_pair's_order": {"agree": 7, "disagree": 2, "too_close_to_tell": 1}, "mean_difference": -0.074, "mean_absolute_difference_as_percent_of_the_mean_size": 24.0, "mean_absolute_difference_in_changes_between_members_as_percent_of_their_mean_size": 70.8}, "CCSD(T) on a cluster against r²SCAN+rVV10": {"on_each_member's_sign": {"agree": 3, "disagree": 0}, "on_each_pair's_order": {"agree": 2, "disagree": 0, "too_close_to_tell": 1}, "mean_difference": 0.0167, "mean_absolute_difference_as_percent_of_the_mean_size": 6.3, "mean_absolute_difference_in_changes_between_members_as_percent_of_their_mean_size": 34.2}}}, {"quantity": "the reaction energy, in eV", "methods_and_checks": [{"for": ["Si(100)-(2×1), with one OH and one H on each dimer, and every OH on the same side of the row", "amorphous SiO₂ with 4.1 OH per nm²", "β-Si₃N₄(0001) with 6.0 NH₂ and 6.0 NH per nm²"], "about": "Plane-wave PAW DFT on slabs in the DFT code, with no zero-point terms. A learned potential proposed the structures, r²SCAN+rVV10 converged them, and any other method is a single point on those. This sort of step missed our check against measurements. Against 4 measured apparent activation energies, of silanes with silica's OH and of water with Al–CH₃, with zero-point terms added, r²SCAN+rVV10 was off by 0.27 eV on average (31% of their mean size), and too low in 2. On the same structures the error was 0.26 eV (30%) in HSE06-D3(BJ), 0.28 eV (33%) in rev-vdW-DF2, 0.48 eV (56%) in RPBE. Of 5 differences over 0.3 eV between those cases, r²SCAN+rVV10 had the right sign in 3, and was off by 0.45 eV (55%) on average. One reference was measured in supercritical CO₂, and one is our slope through two measured rates. No barrier of a metal precursor, or on a nitride, was checked. As a rough test of energies, one molecule's ligand exchanges in r²SCAN+rVV10 released this share of a whole cycle's measured heat, which includes the film's condensation: 72% for Al₂O₃. RPBE has no dispersion term, so can put a state that dispersion binds, as it does a large adsorbed molecule, far too high. The methods' agreement is therefore also counted without it. A value “on a cluster” is a hybrid's on the slab, corrected to the named method on a cluster that is cut from it, and so isn't independent of that hybrid's."}, {"for": ["amorphous InGaZnO₄ with 6.9 OH per nm²", "hydroxylated α-Al₂O₃(0001), with 15.3 bridging OH per nm²"], "about": "Plane-wave PAW DFT on slabs in the DFT code, with no zero-point terms. A learned potential proposed the structures, r²SCAN+rVV10 converged them, and any other method is a single point on those. This sort of step missed our check against measurements. Against 4 measured apparent activation energies, of silanes with silica's OH and of water with Al–CH₃, with zero-point terms added, r²SCAN+rVV10 was off by 0.27 eV on average (31% of their mean size), and too low in 2. On the same structures the error was 0.26 eV (30%) in HSE06-D3(BJ), 0.28 eV (33%) in rev-vdW-DF2, 0.48 eV (56%) in RPBE. Of 5 differences over 0.3 eV between those cases, r²SCAN+rVV10 had the right sign in 3, and was off by 0.45 eV (55%) on average. One reference was measured in supercritical CO₂, and one is our slope through two measured rates. No barrier of a metal precursor, or on a nitride, was checked. As a rough test of energies, one molecule's ligand exchanges in r²SCAN+rVV10 released this share of a whole cycle's measured heat, which includes the film's condensation: 72% for Al₂O₃. RPBE has no dispersion term, so can put a state that dispersion binds, as it does a large adsorbed molecule, far too high. The methods' agreement is therefore also counted without it."}], "members": [{"member": "Si(100)-(2×1), with one OH and one H on each dimer, and every OH on the same side of the row", "note": "Its own record lists a doubt. Its step draws two distant sites together, and its energies may be far lower at a closer pair.", "r²SCAN+rVV10": 0.48, "HSE06-D3(BJ)": 0.52, "rev-vdW-DF2": 0.45, "RPBE": 0.25, "ωB97M-V": 0.45}, {"member": "amorphous InGaZnO₄ with 6.9 OH per nm²", "note": "Its own record lists a doubt. Its step draws two distant sites together, and its energies may be far lower at a closer pair. It lies at whichever site of one amorphous patch its own search chose, so a difference from another member can be that of their sites.", "r²SCAN+rVV10": 0.26, "HSE06-D3(BJ)": 0.28, "rev-vdW-DF2": 0.25, "RPBE": 0.08, "ωB97M-V": 0.25}, {"member": "amorphous SiO₂ with 4.1 OH per nm²", "note": "Its own record lists a doubt. Its step draws two distant sites together, and its energies may be far lower at a closer pair. In RPBE another of its products lies lower. Its first exchange was kept to paired silanols, and so may be at another site than that exchange's own record has. It lies at whichever site of one amorphous patch its own search chose, so a difference from another member can be that of their sites.", "r²SCAN+rVV10": 0.93, "HSE06-D3(BJ)": 0.97, "rev-vdW-DF2": 0.8, "RPBE": 0.38, "ωB97M-V": 0.87}, {"member": "hydroxylated α-Al₂O₃(0001), with 15.3 bridging OH per nm²", "note": "Its own record lists a doubt.", "r²SCAN+rVV10": 0.68, "HSE06-D3(BJ)": 0.72, "rev-vdW-DF2": 0.63, "RPBE": -0.05, "ωB97M-V": 0.64}, {"member": "β-Si₃N₄(0001) with 6.0 NH₂ and 6.0 NH per nm²", "note": "Its own record lists a doubt. Its step draws two distant sites together, and its energies may be far lower at a closer pair. Its largest rise ends at a product far above its lowest.", "r²SCAN+rVV10": 0.84, "HSE06-D3(BJ)": 0.72, "rev-vdW-DF2": 0.83, "RPBE": 1.05, "ωB97M-V": 0.71}], "agreement": {"margin": 0.03, "all methods but RPBE": {"on_each_member's_sign": {"agree": 5, "disagree": 0}, "on_each_pair's_order": {"agree": 8, "disagree": 0, "too_close_to_tell": 2}}, "all methods": {"on_each_member's_sign": {"agree": 4, "disagree": 1}, "on_each_pair's_order": {"agree": 6, "disagree": 3, "too_close_to_tell": 1}}, "HSE06-D3(BJ) against r²SCAN+rVV10": {"on_each_member's_sign": {"agree": 5, "disagree": 0}, "on_each_pair's_order": {"agree": 9, "disagree": 0, "too_close_to_tell": 1}, "mean_difference": 0.004, "mean_absolute_difference_as_percent_of_the_mean_size": 8.2, "mean_absolute_difference_in_changes_between_members_as_percent_of_their_mean_size": 20.0}, "rev-vdW-DF2 against r²SCAN+rVV10": {"on_each_member's_sign": {"agree": 5, "disagree": 0}, "on_each_pair's_order": {"agree": 9, "disagree": 0, "too_close_to_tell": 1}, "mean_difference": -0.046, "mean_absolute_difference_as_percent_of_the_mean_size": 7.2, "mean_absolute_difference_in_changes_between_members_as_percent_of_their_mean_size": 16.5}, "ωB97M-V against r²SCAN+rVV10": {"on_each_member's_sign": {"agree": 5, "disagree": 0}, "on_each_pair's_order": {"agree": 10, "disagree": 0}, "mean_difference": -0.054, "mean_absolute_difference_as_percent_of_the_mean_size": 8.5, "mean_absolute_difference_in_changes_between_members_as_percent_of_their_mean_size": 15.9}, "RPBE against r²SCAN+rVV10": {"on_each_member's_sign": {"agree": 4, "disagree": 1}, "on_each_pair's_order": {"agree": 7, "disagree": 3}, "mean_difference": -0.296, "mean_absolute_difference_as_percent_of_the_mean_size": 59.6, "mean_absolute_difference_in_changes_between_members_as_percent_of_their_mean_size": 132.4}}}]}